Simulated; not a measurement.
{"formula": "NbMoPt6", "space_group": "Pmm2", "property": "relaxed structure and formation energy", "method": {"name": "r²SCAN", "program": "our DFT code", "known_error": "On alloys and other crystals with few anions or none in our tests, it missed measured formation enthalpies by 0.05 eV per atom and volumes by 1.5% on average. Its competing phases and elements may have used any of our builds. Put on one zero, their energies agreed within 0.13 meV per atom in nine of ten, but about one magnetic run in fifty ended in another state."}, "notes": ["A learned potential took the relaxation's first steps, and DFT finished it. No distortion of lower symmetry was looked for, except any that an order of spins or orbitals brings, so the crystal may be unstable against one.", "The values with spin–orbit coupling rest on a further run, with no atom moved. All the others leave it out. In our tests on six compounds, our DFT code and VASP differed by 0.01 eV per atom on average in the coupling's effect on the formation energy.", "The hull is built from a list of measured and predicted phases of these elements, in the same method. Most of those were relaxed by a learned potential and then loosely by DFT, which in a few left the potential's cell as it was.", "In our tests the cohesive energies of 22 transition metals missed by 0.4 eV per atom on average, and a compound carries its elements' errors in proportion.", "The states at the Fermi level are averaged over about 0.1 eV.", "A label such as Pt1 counts that element's sites, in the structure's order.", "The formation energy is relative to bcc Nb, bcc Mo and fcc Pt.", "Our list of phases has no other structure of this formula, so none was compared."], "structure": {"cell": {"a": 4.58, "b": 5.526, "c": 4.874}, "sites": [["Nb", "1a", 0, 0, 0], ["Mo", "1d", 0.5, 0.5, 0.3186], ["Pt", "1b", 0, 0.5, 0.0118], ["Pt", "1c", 0.5, 0, 0.3166], ["Pt", "2g", 0, 0.2533, 0.4967], ["Pt", "2h", 0.5, 0.2525, 0.8227]], "relaxed_in": "r²SCAN", "before_relaxation": {"source": "a guess, made by putting other elements into another crystal's structure, and relaxing or resizing it with learned potentials", "space_group": "Pmm2", "cell": {"a": 4.559, "b": 5.56, "c": 4.877}, "sites": [["Nb", "1a", 0, 0, 0], ["Mo", "1d", 0.5, 0.5, 0.3266], ["Pt", "1b", 0, 0.5, 0.0146], ["Pt", "1c", 0.5, 0, 0.3211], ["Pt", "2g", 0, 0.2515, 0.4991], ["Pt", "2h", 0.5, 0.2529, 0.8272]]}}, "values": {"formation_energy_eV_per_atom": -0.517, "energy_above_hull_meV_per_atom": 11, "cohesive_energy_eV_per_atom": 6.29, "band_gap_eV": 0.0, "states_at_fermi_level_per_eV_per_atom": 0.55, "unenhanced_sommerfeld_coefficient_mJ_per_K2_per_mol_of_atoms": 1.3, "density_g_per_cm3": 18.3, "volume_Å3_per_atom": 15.42, "magnetic_order": "none", "formation_energy_with_spin_orbit_eV_per_atom": -0.499, "band_gap_with_spin_orbit_eV": 0.0, "states_at_fermi_level_with_spin_orbit_per_eV_per_atom": 0.54, "dimensions_of_bonding": 3, "is_polar": true, "nearest_neighbours_Å": {"Mo–Pt": 2.73, "Pt–Pt": 2.73, "Nb–Pt": 2.76}, "neighbours": {"Nb": "12 Pt (4 at 2.76, 2 at 2.80 and 6 at 2.82 Å) [anticuboctahedron]", "Mo": "12 Pt at 2.73 to 2.81 Å [anticuboctahedron]", "Pt1": "8 Pt (2 at 2.73, 4 at 2.82 and 2 at 2.86 Å), 2 Mo at 2.73 Å and 2 Nb at 2.76 Å [anticuboctahedron]", "Pt2": "2 Nb at 2.76 Å, 2 Mo at 2.76 Å and 8 Pt (2 at 2.78, 4 at 2.82 and 2 at 2.83 Å) [anticuboctahedron]", "Pt3": "8 Pt at 2.73 to 2.86 Å, 2 Nb at 2.80 and 2.82 Å and 2 Mo at 2.80 Å [anticuboctahedron]", "Pt4": "8 Pt at 2.74 to 2.83 Å, 2 Mo at 2.78 and 2.81 Å and 2 Nb at 2.82 Å [anticuboctahedron]"}, "shortest_distances_of_other_pairs_Å": {"Nb–Mo": 3.91}, "lowest_mixture_of_other_formulas": [{"formula": "NbPt3", "space_group": "Pmmn", "share_of_atoms": 0.4, "formation_energy_eV_per_atom": -0.724, "structure_is_from": "the Materials Project"}, {"formula": "MoPt2", "space_group": "Immm", "share_of_atoms": 0.375, "formation_energy_eV_per_atom": -0.387, "structure_is_from": "the Materials Project"}, {"formula": "NbPt8", "space_group": "I4/mmm", "share_of_atoms": 0.225, "formation_energy_eV_per_atom": -0.415, "structure_is_by_analogy": true}], "energy_above_that_mixture_meV_per_atom": 11}, "notes_on_the_results": {"notes": ["The relaxed crystal is itself among the listed phases, one built by analogy with a form of NbMoNi₆.", "No lower state came from starting with parallel or opposed spins."]}, "run_times": {"relaxation_and_ground_state": ["The learned potential PET-MAD, first guess at the structure, which DFT may not use (8 atoms): 11 s on 4 vCPUs (AMD EPYC).", "Our DFT code, r²SCAN single point, 6 runs (8 atoms): from 12 s (256 k-points, light settings) to 30 s (756 k-points) on 4 vCPUs (AMD EPYC), summing to 2.2 min.", "Our DFT code, r²SCAN single point, 5 runs (16 atoms, 128 k-points, spin-polarised, light settings): 15 to 19 s each on 16 vCPUs (AMD EPYC), summing to 86 s.", "Our DFT code, r²SCAN relaxation, 2 runs (8 atoms): 12 s (300 k-points, 6 steps) and 15 s (756 k-points, 3 steps) on 16 vCPUs (AMD EPYC).", "Our DFT code, r²SCAN single point with band energies (8 atoms, 360 k-points, bands at 308 k-points): 16 s on 16 vCPUs (AMD EPYC).", "Our DFT code, r²SCAN single point with density of states (8 atoms, 192 k-points, 1,536-point k-mesh for the density of states): 14 s on 16 vCPUs (AMD EPYC).", "Our DFT code, r²SCAN+SOC single point with density of states (8 atoms, 192 k-points, 1,536-point k-mesh for the density of states): 50 s on 16 vCPUs (AMD EPYC).", "Together these used 61 vCPU-minutes."]}}